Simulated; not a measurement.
{"formula": "MnSiN2", "space_group": "Pna2_1", "property": "band gap", "method": {"name": "HSE06, without phonons or spin–orbit coupling", "program": "dft", "known_error": "In our tests on 44 magnetic insulators of 3d metals, HSE06 missed the measured gap, mostly an edge of absorption, by 0.7 eV on average, and was usually too wide."}, "notes": ["HSE06's band edges were sought on its k-mesh, at points where the ground state's bands lie at or near their edges, and where its own levels pointed to a narrower gap. So a place that symmetry doesn't fix is usually taken from those bands, and is only rough.", "Excitations within a partly filled d shell can absorb light far below this gap.", "Coordinates of k are in the reciprocal axes of the conventional cell.", "The remaining notes are on the crystal's structure and ground state.", "A real form can lie above another if it is made at high pressure or temperature. DFT can also misrank two forms, as r²SCAN puts rutile above anatase, and hcp Co above bcc.", "r²SCAN can choose the wrong magnetic order, or give one to a crystal that really has none."], "caution": "The crystal's structure or ground state is in some doubt; see the notes after the results.", "values": {"band_gap_eV": 3.87, "gap_type": "indirect", "valence_top_at": "zone-boundary point k = (0, 0.5, 0.5)", "conduction_bottom_at": "Γ", "least_direct_gap_eV": 4.36, "least_direct_gap_at": "near k = (0.5, 0.28, 0.45)"}, "measured": ["Measured: band gap 3.5 eV (powder, diffuse reflectance)."], "structure": {"cell": {"a": 5.234, "b": 6.446, "c": 5.074}, "sites": [["Mn", "4a", 0.077, 0.1252, 0], ["Si", "4a", 0.0692, 0.6249, 0.0028], ["N", "4a", 0.0511, 0.5926, 0.3441], ["N", "4a", 0.1112, 0.1579, 0.413]], "relaxed_in": "r²SCAN", "starting_structure": "a measured one from the Crystallography Open Database"}, "ground_state": {"method": "r²SCAN", "program": "dft", "energy_above_hull_meV_per_atom": 7, "band_gap_eV": 2.48, "magnetic_order": "antiferromagnetic"}, "notes_on_the_results": {"notes": ["The remaining notes are on the crystal's structure and ground state.", "The crystal lies 7 meV per atom above another structure of this formula, one from our own calculations in space group I-42d."]}, "run_times": {"this_property": ["HSE06 single point with band energies (16 atoms, 54 k-points, bands at 7 k-points, spin-polarised): 58 s on 16 vCPUs (AMD EPYC)."]}}